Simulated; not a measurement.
{"material": "amorphous SiO₂/largely crystalline HfO₂ with an oxide layer of 50% Ga and 50% Ti", "family": "dipole layers between amorphous silica and largely crystalline hafnia", "design": {"dopant": "Ga", "codopant": "Ti", "share": 50}, "added_cations_1e14_per_cm2": {"Ga": 3.63, "Ti": 3.63}, "method": "Learned potentials made this structure. NEP89 quenched the two films, and PET-MAD relaxed them, and then, with every mass set to 25 u, melted the middle of the stack at 5000 K, held it at 3200 K for 4.5 ps, cooled it to 1400 K in 9 ps and then to 100 K, and relaxed it. r²SCAN at 500 eV (PAW, Γ point, dipole correction) then relaxed it for up to 12 steps, towards 0.12 eV/Å. Atoms tagged 0 stayed where the potentials put them, and those tagged 2 moved as one body. The undoped stacks' and crystalline oxides' values were calculated beforehand in the DFT code, with the same PAW files. A threshold shift is the vacuum step of a blank, which is the same stack with a layer of HfO₂, less this stack's.", "check_against_measurements": "This method missed its check: for six elements, differences between mean shifts were 0.32 V off, where 0.25 was allowed and predicting no change gives 0.44. That supports a large change's direction, and not its size. The other quantities are unchecked. No measured shift was compared for Ga. Measured with Ti alone, in other stacks: about +0.25 V for 1 nm of its oxide (Maeng et al., Applied Physics Letters 96, 082905, 2010).", "limits": "There is no silicon channel, gate metal or fixed charge, and the layer was put at the interface by hand. The potentials have no explicit long-range electrostatics. PET-MAD's energies favour large dipoles more than r²SCAN's do, so it probably exaggerates differences between layers. The slab's free faces can set its gap. The melt's height is fixed by an assumed volume for each oxide, which the added thickness mostly repeats.", "note": "This is one small glass. Its step scatters from glass to glass by 0.6 to 1.2 V, depending on the layer, so only the mean of many is a prediction. A state's shares are as the DFT code divides it among the atoms, and another division would give other shares.", "zero_of_the_shifts": "The blank only adds HfO₂ to HfO₂, which should shift nothing, yet its vacuum step lies 0.26 ± 0.05 V from that of the stack with no layer, for an unknown cause. So the zero of these shifts is unsure by about that much, and those from the blank were mostly more negative than the measured ones.", "threshold_shift_of_all_cells_V": {"mean": 0.102, "standard_error": 0.063, "cells": 127, "mean_from_the_stack_with_no_layer": 0.364}, "r2SCAN": {"vacuum_step_hafnia_less_silica_eV": -2.563, "slab_gap_eV": 3.501, "highest_filled_state_shares": {"O": 0.96, "Si": 0.03, "Hf": 0.0, "Ti": 0.0, "Ga": 0.01}, "lowest_empty_state_shares": {"O": 0.19, "Si": 0.0, "Hf": 0.07, "Ti": 0.73, "Ga": 0.01}, "threshold_shift_V": 0.94, "largest_force_left_eV_per_angstrom": 0.112, "dopants": {"Ga": {"effective_coordination_number": 3.85, "oxygen_bond_angstrom": 1.848, "share_of_its_oxygens_on_Si": 0.53, "share_of_its_oxygens_on_Hf": 0.27}, "Ti": {"effective_coordination_number": 4.04, "oxygen_bond_angstrom": 1.851, "share_of_its_oxygens_on_Si": 0.19, "share_of_its_oxygens_on_Hf": 0.62}}, "Si_O_Si_bridges": 42, "oxygens_on_one_Si": 12, "O_O_bonds": 0}, "structure_from_the_learned_potentials": {"cell_angstrom": [10.5, 10.5, 29.0], "elements": "O Si O Si O O O Si Si Si Si O O O O O O O Si O O O O O O O O Si Si O O O Si Si Si Si O O O O O Si O Si Si O O Si O O O Si Si Si O O Si O O O O O O O O O O Si Si O O Si O O O O Hf O Hf O Hf O O O O O O O Hf O O O O Hf O Hf Hf Hf Hf Hf O O O O O O O O Hf Hf O O O O O O O O Hf Hf O O Hf O Hf O O Hf O Hf O Hf O O Hf O Hf O Hf Hf O Hf O O Ti Ti O Ga O O O O Ga O Ti O Ga O O Ti Ga O O O O O", "tags": "1110001101110111100011001101110100101100111100011110000000010000010000011221121111111212211212212211222212111121112221121222222221121121221211221111111111111111111111", "positions_angstrom": [[8.746, 4.767, 12.187], [6.167, 1.467, 15.855], [6.642, 2.473, 10.133], [8.991, 2.382, 6.49], [5.299, 9.043, 7.39], [9.316, 6.219, 5.404], [2.609, 2.14, 13.18], [8.438, 0.351, 11.744], [4.609, 7.704, 7.972], [0.898, 5.472, 10.217], [6.476, 2.517, 11.764], [1.628, 10.231, 10.24], [9.418, 9.768, 7.752], [2.836, 9.927, 16.249], [7.276, 5.382, 10.08], [6.455, 7.841, 17.767], [4.068, 5.272, 9.899], [3.86, 3.095, 8.278], [1.38, 1.75, 6.849], [6.755, 5.609, 5.397], [3.74, 7.13, 12.003], [4.432, 7.773, 9.568], [10.026, 8.776, 5.403], [5.055, 3.831, 6.138], [6.332, 4.079, 12.177], [8.516, 0.716, 10.139], [8.08, 2.36, 7.844], [3.536, 6.74, 10.46], [10.089, 5.286, 12.886], [7.537, 9.635, 12.313], [10.437, 7.407, 7.602], [10.474, 3.958, 13.839], [5.292, 5.45, 6.07], [2.692, 6.386, 6.421], [2.595, 0.806, 9.54], [8.342, 5.941, 9.03], [6.969, 6.719, 12.354], [9.887, 5.654, 9.646], [0.071, 2.704, 6.763], [8.96, 0.892, 5.786], [1.726, 4.194, 9.63], [3.613, 1.306, 12.238], [1.938, 6.739, 10.035], [0.494, 9.533, 11.156], [9.948, 10.167, 6.254], [8.339, 5.241, 7.589], [8.464, 3.611, 5.571], [7.517, 1.516, 9.146], [10.017, 0.056, 11.994], [3.577, 10.237, 12.601], [5.183, 1.757, 12.322], [4.161, 2.634, 6.756], [5.199, 0.071, 7.904], [8.218, 5.172, 5.97], [0.951, 0.298, 6.251], [2.693, 2.35, 6.084], [10.4, 7.28, 5.971], [2.547, 5.174, 7.514], [3.906, 0.121, 8.883], [10.147, 8.668, 10.074], [8.208, 7.57, 8.871], [5.4, 6.366, 7.437], [3.919, 6.022, 5.387], [6.625, 0.3, 8.612], [1.715, 1.569, 8.413], [3.152, 1.73, 10.727], [4.995, 1.237, 6.778], [9.597, 8.398, 8.602], [3.162, 4.442, 8.842], [3.12, 7.67, 7.315], [1.366, 6.71, 5.57], [7.29, 5.315, 11.714], [5.989, 1.666, 17.46], [1.816, 9.78, 23.609], [1.817, 6.282, 23.613], [9.234, 7.679, 18.765], [2.538, 4.589, 19.685], [1.814, 2.78, 23.609], [4.575, 2.248, 18.686], [1.19, 6.307, 20.058], [10.186, 3.278, 18.184], [0.305, 6.793, 16.234], [8.509, 2.421, 19.106], [6.473, 6.221, 19.965], [3.81, 7.181, 16.601], [4.221, 4.532, 21.599], [8.195, 8.376, 15.001], [9.47, 4.538, 21.598], [2.966, 8.031, 23.184], [2.913, 9.842, 19.843], [1.686, 7.96, 18.099], [9.474, 8.03, 21.6], [0.197, 10.108, 19.961], [2.963, 1.03, 23.182], [6.742, 1.033, 21.796], [3.806, 3.675, 15.87], [0.38, 9.78, 22.08], [5.631, 6.282, 22.084], [2.602, 7.933, 19.852], [0.156, 6.469, 18.147], [9.467, 1.037, 21.597], [1.496, 4.532, 21.795], [9.507, 9.784, 23.548], [9.505, 2.784, 23.549], [7.424, 9.843, 20.021], [9.509, 6.282, 23.555], [9.54, 3.418, 16.332], [3.972, 4.054, 17.966], [1.782, 1.001, 19.507], [7.458, 4.255, 19.579], [6.746, 4.533, 21.793], [1.293, 4.606, 18.11], [3.044, 2.684, 20.043], [3.043, 4.83, 14.422], [4.217, 1.032, 21.599], [7.068, 6.282, 23.612], [4.258, 9.783, 23.557], [5.125, 5.276, 15.863], [5.22, 6.075, 17.797], [8.212, 1.032, 23.181], [2.921, 1.36, 17.868], [4.258, 6.279, 23.552], [8.217, 8.031, 23.183], [1.501, 8.031, 21.793], [2.963, 4.53, 23.183], [7.064, 2.784, 23.61], [6.748, 8.03, 21.795], [5.627, 2.783, 22.083], [7.067, 9.78, 23.61], [8.948, 0.441, 19.315], [6.604, 4.658, 17.931], [5.629, 9.781, 22.084], [3.755, 6.297, 19.314], [5.92, 2.919, 20.019], [0.378, 2.782, 22.08], [9.246, 4.974, 18.776], [8.215, 4.532, 23.183], [1.492, 1.031, 21.792], [1.339, 0.798, 16.144], [0.38, 6.283, 22.083], [0.589, 9.28, 15.534], [7.535, 7.927, 19.561], [4.223, 8.037, 21.602], [4.254, 2.781, 23.552], [2.157, 8.325, 16.192], [4.248, 6.671, 14.813], [9.86, 6.681, 13.594], [10.023, 7.869, 14.938], [7.486, 2.104, 15.19], [8.323, 10.032, 17.524], [10.291, 1.266, 14.89], [2.723, 7.756, 14.44], [1.774, 3.516, 13.929], [4.866, 2.202, 15.226], [7.257, 9.124, 16.456], [7.85, 1.781, 12.389], [2.855, 8.592, 12.744], [1.977, 2.714, 15.704], [6.21, 10.333, 15.663], [9.199, 2.616, 14.804], [7.074, 8.207, 13.349], [0.567, 2.713, 19.988], [0.282, 1.167, 17.875], [0.815, 5.249, 11.836], [5.571, 7.774, 14.414], [1.127, 8.59, 12.269]]}, "structure_after_r2SCAN": {"cell_angstrom": [10.5, 10.5, 29.0], "elements": "O Si O Si O O O Si Si Si Si O O O O O O O Si O O O O O O O O Si Si O O O Si Si Si Si O O O O O Si O Si Si O O Si O O O Si Si Si O O Si O O O O O O O O O O Si Si O O Si O O O O Hf O Hf O Hf O O O O O O O Hf O O O O Hf O Hf Hf Hf Hf Hf O O O O O O O O Hf Hf O O O O O O O O Hf Hf O O Hf O Hf O O Hf O Hf O Hf O O Hf O Hf O Hf Hf O Hf O O Ti Ti O Ga O O O O Ga O Ti O Ga O O Ti Ga O O O O O", "tags": "1110001101110111100011001101110100101100111100011110000000010000010000011221121111111212211212212211222212111121112221121222222221121121221211221111111111111111111111", "positions_angstrom": [[8.865, 4.79, 12.314], [6.498, 1.647, 15.805], [6.672, 2.499, 10.103], [8.991, 2.382, 6.49], [5.299, 9.043, 7.39], [9.316, 6.219, 5.404], [2.751, 2.239, 13.221], [8.526, 0.406, 11.672], [4.609, 7.704, 7.972], [0.922, 5.528, 10.169], [6.537, 2.537, 11.731], [1.696, 10.174, 10.217], [9.418, 9.768, 7.752], [3.145, 10.139, 16.167], [7.356, 5.367, 10.145], [6.763, 8.089, 17.682], [4.073, 5.27, 9.904], [3.86, 3.095, 8.278], [1.38, 1.75, 6.849], [6.755, 5.609, 5.397], [3.756, 7.16, 11.977], [4.47, 7.776, 9.567], [10.026, 8.776, 5.403], [5.055, 3.831, 6.138], [6.439, 4.084, 12.213], [8.579, 0.746, 10.072], [8.08, 2.36, 7.844], [3.557, 6.75, 10.433], [10.228, 5.417, 12.897], [7.674, 9.653, 12.22], [10.437, 7.407, 7.602], [10.76, 4.168, 13.87], [5.292, 5.45, 6.07], [2.692, 6.386, 6.421], [2.603, 0.813, 9.531], [8.342, 5.941, 9.03], [7.092, 6.717, 12.414], [9.902, 5.68, 9.635], [0.071, 2.704, 6.763], [8.96, 0.892, 5.786], [1.727, 4.217, 9.632], [3.658, 1.373, 12.206], [1.972, 6.785, 9.969], [0.527, 9.551, 11.134], [9.948, 10.167, 6.254], [8.339, 5.241, 7.589], [8.464, 3.611, 5.571], [7.525, 1.519, 9.124], [10.11, 0.153, 11.934], [3.589, 10.314, 12.581], [5.228, 1.788, 12.252], [4.161, 2.634, 6.756], [5.199, 0.071, 7.904], [8.218, 5.172, 5.97], [0.951, 0.298, 6.251], [2.693, 2.35, 6.084], [10.4, 7.28, 5.971], [2.547, 5.174, 7.514], [3.906, 0.121, 8.883], [10.154, 8.673, 10.082], [8.208, 7.57, 8.871], [5.4, 6.366, 7.437], [3.919, 6.022, 5.387], [6.625, 0.3, 8.612], [1.715, 1.569, 8.413], [3.109, 1.767, 10.722], [4.995, 1.237, 6.778], [9.597, 8.398, 8.602], [3.162, 4.442, 8.842], [3.12, 7.67, 7.315], [1.366, 6.71, 5.57], [7.412, 5.311, 11.776], [6.363, 1.896, 17.404], [2.208, 10.062, 23.55], [2.209, 6.564, 23.555], [9.554, 7.944, 18.705], [2.864, 4.84, 19.597], [2.206, 3.062, 23.551], [4.949, 2.534, 18.608], [1.532, 6.579, 20.001], [10.542, 3.538, 18.136], [0.595, 7.064, 16.173], [8.889, 2.672, 19.071], [6.859, 6.491, 19.931], [4.04, 7.356, 16.505], [4.613, 4.815, 21.541], [8.454, 8.572, 14.933], [9.862, 4.82, 21.54], [3.359, 8.313, 23.126], [3.281, 10.096, 19.824], [1.992, 8.226, 18.047], [9.866, 8.312, 21.541], [0.568, 10.38, 19.903], [3.355, 1.313, 23.123], [7.134, 1.315, 21.738], [4.174, 3.908, 15.763], [0.773, 10.062, 22.021], [6.024, 6.564, 22.025], [2.936, 8.196, 19.776], [0.479, 6.735, 18.083], [9.859, 1.319, 21.538], [1.888, 4.815, 21.736], [9.899, 10.066, 23.489], [9.897, 3.067, 23.491], [7.785, 10.113, 19.956], [9.901, 6.564, 23.497], [9.824, 3.644, 16.315], [4.301, 4.305, 17.847], [2.166, 1.266, 19.45], [7.79, 4.54, 19.489], [7.138, 4.816, 21.735], [1.628, 4.891, 18.03], [3.443, 2.962, 19.977], [3.348, 5.022, 14.31], [4.609, 1.314, 21.541], [7.46, 6.564, 23.554], [4.65, 10.065, 23.499], [5.441, 5.525, 15.741], [5.509, 6.344, 17.651], [8.604, 1.315, 23.123], [3.309, 1.575, 17.834], [4.65, 6.562, 23.494], [8.609, 8.313, 23.125], [1.893, 8.314, 21.735], [3.355, 4.812, 23.125], [7.457, 3.066, 23.552], [7.14, 8.313, 21.737], [6.02, 3.065, 22.025], [7.459, 10.063, 23.551], [9.315, 0.689, 19.22], [6.906, 4.932, 17.861], [6.021, 10.063, 22.026], [4.096, 6.562, 19.225], [6.283, 3.192, 19.957], [0.77, 3.065, 22.022], [9.579, 5.23, 18.695], [8.607, 4.815, 23.124], [1.884, 1.314, 21.734], [1.692, 1.042, 16.076], [0.772, 6.565, 22.025], [0.861, 9.527, 15.476], [7.849, 8.202, 19.463], [4.615, 8.32, 21.544], [4.647, 3.064, 23.493], [2.422, 8.55, 16.128], [4.443, 6.852, 14.683], [9.972, 6.803, 13.614], [10.31, 8.102, 14.834], [7.84, 2.214, 15.135], [8.667, 10.281, 17.442], [10.663, 1.526, 14.831], [2.885, 7.912, 14.388], [2.044, 3.716, 13.92], [5.225, 2.413, 15.158], [7.588, 9.357, 16.389], [7.893, 1.788, 12.322], [2.906, 8.664, 12.657], [2.32, 2.979, 15.717], [6.472, 10.517, 15.63], [9.52, 2.832, 14.795], [7.286, 8.268, 13.301], [0.987, 3.028, 19.926], [0.66, 1.432, 17.827], [0.892, 5.393, 11.795], [5.735, 7.975, 14.301], [1.14, 8.646, 12.306]]}, "run_times": ["melt and quench of 2 cells with the learned potential PET-MAD, 64 runs (166 atoms): 3,446 to 5,649 s each on 4 vCPUs (AMD EPYC).", "r²SCAN relaxation, 128 runs (166 atoms): 92 to 744 s each on 16 vCPUs (AMD EPYC, Intel Xeon).", "HSE06 single point, 4 runs (166 atoms): 446 to 1,304 s each on 16 vCPUs (AMD EPYC, Intel Xeon)."]}